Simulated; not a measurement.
{"formula": "Cu2CoGeS4", "space_group": "I-42m", "property": "band gap and magnetic moments under pressure", "method": {"name": "r²SCAN, from cells of slightly less and more volume with the shape and atoms relaxed, at 0 K", "program": "dft", "known_error": "In our tests of r²SCAN on nine mostly stiff crystals without moments, the gap's dE/d ln V was on average 1.0 eV from the measured one and its dE/dP 7 meV per GPa, though a soft crystal's error per GPa can be many times that, and those tests say nothing of a magnet's slopes."}, "notes": ["The remaining notes are on the crystal's structure and ground state.", "r²SCAN can choose the wrong magnetic order, or give one to a crystal that really has none."], "caution": "Some of these results are doubtful; see the notes after them.", "structure": {"cell": {"a": 5.25, "c": 10.531}, "sites": [["Cu", "4d", 0, 0.5, 0.25], ["Co", "2a", 0, 0, 0], ["Ge", "2b", 0, 0, 0.5], ["S", "8i", 0.2475, 0.2475, 0.3745]], "relaxed_in": "r²SCAN", "starting_structure": "a measured one from the Crystallography Open Database"}, "values": {"gap_slope_with_pressure_meV_per_GPa": -16.3, "gap_slope_with_log_volume_eV": 1.37, "least_direct_gap_slope_with_log_volume_eV": -0.11, "log_moment_slope_with_log_volume": 0.24, "hydrostatic_bulk_modulus_GPa": 83.8}, "ground_state": {"method": "r²SCAN", "program": "dft", "energy_above_hull_meV_per_atom": 0, "band_gap_eV": 0.68, "magnetic_order": "antiferromagnetic"}, "notes_on_the_results": {"notes": ["With 2% less and more volume (steps of 0.02 in ln V), and the shape and atoms relaxed, in the same magnetic order, the pressure changes by +1.75 and −1.60 GPa, which is a bulk modulus of 83.8 GPa. Each 1% of volume changes a by 0.32% and c by 0.35%.", "The r²SCAN gap changes by −29 meV when squeezed and by +26 meV when stretched, so dE/d ln V is 1.37 eV and dE/dP is −16.3 meV per GPa.", "The least direct gap changes by +1 meV when squeezed and by −4 meV when stretched, so its dE/d ln V is −0.11 eV and its dE/dP is 1.4 meV per GPa. The two sides differ, so that slope is rough.", "The integral of the spin density's size, which is 0.35 μB per atom, changes by −0.50% when squeezed and by +0.46% when stretched, so d ln m/d ln V is 0.24.", "A slope of under 1 eV in the volume is within the method's error, so even its sign is unsure.", "The remaining notes are on the crystal's structure and ground state.", "Without a U, the gap in r²SCAN of a compound with moments on an open d shell can be several times too narrow."]}, "run_times": {"this_property": ["r²SCAN relaxation in a fixed cell, 7 runs (16 atoms, 144 k-points, spin-polarised): from 45 s (1 step) to 76 s (4 steps) on 16 vCPUs (AMD EPYC), summing to 7.2 min.", "r²SCAN single point with band energies, 3 runs (16 atoms, 144 k-points, spin-polarised): from 31 s (bands at 52 k-points) to 37 s (bands at 42 k-points) on 16 vCPUs (AMD EPYC), summing to 1.7 min.", "Together these used 2.4 vCPU-hours."]}}